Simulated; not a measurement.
{"formula": "Ba2SmInSe5", "space_group": "Cmc2_1", "property": "relaxed structure and ground state", "method": {"name": "r²SCAN", "program": "our DFT code", "in_general": "The crystal is relaxed with density functional theory in our DFT code, a plane-wave PAW code, using r²SCAN, a meta-GGA functional, with spin. DFT starts from a learned potential's guess (PET-MAD or PET-OMat) where that lies near the starting structure, and from the starting structure too where the guess goes far. A few collinear magnetic orders are tried wherever a moment survives, and the relaxation keeps the starting symmetry unless such an order lowers it. All this is at 0 K, for perfectly ordered crystals, without zero-point energy, spin–orbit coupling, a Hubbard U or long-range dispersion forces.", "caveats": ["Sm's empty 4f level may really lie below the conduction band, and narrow the gap.", "Holding 4f in the core leaves false steps in formation energy. Beyond La's own error against measurement, our sesquioxides in plain r²SCAN are bound too weakly by 0.4 eV for each Pr, 0.25 for Nd and 0.1 for Sm, and too strongly by up to 0.1 for Tb to Er and 0.2 for Tm.", "The steps are smaller in alloys. The energy above competing phases mostly cancels these steps. A frozen 4f shell overstates the lanthanides' contraction. In our r²SCAN tests against measured cells, insulators' volumes were typically 2% too large with Pr or Nd and 1 to 2% too small with Dy to Tm, against 0.5% too large with Y, La or Lu.", "Our PAW files hold the 4f electrons of Sm in the core, as those of a trivalent ion, so its 4f moments and levels are left out unless a method treats that shell by name."]}, "notes": ["Sm is calculated as trivalent, with its 4f electrons held in the core, so their moment and levels are left out. Its PAW file is pslibrary's, regenerated by Quantum ESPRESSO 7.5's atomic code with an added f projector that was set by agreement with VASP.", "Holding 4f in the core leaves false steps in formation energy. Beyond La's own error against measurement, our sesquioxides in plain r²SCAN are bound too weakly by 0.4 eV for each Pr, 0.25 for Nd and 0.1 for Sm, and too strongly by up to 0.1 for Tb to Er and 0.2 for Tm. Gd's and Lu's, with 4f in the valence, are 0.15 and 0.2 too weak on that scale. The steps are smaller in alloys. The energy above competing phases mostly cancels these steps. A frozen 4f shell overstates the lanthanides' contraction. In our r²SCAN tests against measured cells, insulators' volumes were typically 2% too large with Pr or Nd and 1 to 2% too small with Dy to Tm, against 0.5% too large with Y, La or Lu. Sm's empty 4f level may really lie below the conduction band, and narrow the gap."], "values": {"volume_Å3_per_atom": 30.83, "density_g_per_cm3": 5.59, "band_gap_eV": 1.57, "least_direct_gap_eV": 1.57, "magnetic_order_without_4f_moments": "none"}, "structure": {"cell": {"a": 4.32, "b": 19.126, "c": 13.432}, "sites": [["Ba", "4a", 0, 0.1166, 0], ["Ba", "4a", 0, 0.1306, 0.3661], ["Sm", "4a", 0, 0.2108, 0.6625], ["In", "4a", 0, 0.4467, 0.2449], ["Se", "4a", 0, 0.0485, 0.6332], ["Se", "4a", 0, 0.291, 0.0197], ["Se", "4a", 0, 0.3142, 0.3134], ["Se", "4a", 0, 0.357, 0.6803], ["Se", "4a", 0, 0.4956, 0.9144]], "relaxed_in": "r²SCAN", "starting_structure": "a measured one from the Crystallography Open Database", "before_relaxation": {"space_group": "Cmc2_1", "cell": {"a": 4.287, "b": 18.805, "c": 13.25}, "sites": [["Ba", "4a", 0, 0.1162, 0], ["Ba", "4a", 0, 0.1312, 0.3675], ["Sm", "4a", 0, 0.2108, 0.6642], ["In", "4a", 0, 0.4486, 0.2447], ["Se", "4a", 0, 0.0481, 0.6324], ["Se", "4a", 0, 0.291, 0.0208], ["Se", "4a", 0, 0.3143, 0.3153], ["Se", "4a", 0, 0.3588, 0.6814], ["Se", "4a", 0, 0.4948, 0.9163]]}}, "measured": ["Measured at 153 K: a = 4.287 Å, b = 18.805 Å and c = 13.250 Å (Yin et al., Inorganic Chemistry, 2012; COD 4329520). The relaxed volume is 3.9% larger. In the measured cell, the relaxed fractional coordinates put every atom within 0.04 Å of its measured place."], "notes_on_the_results": {"notes": ["Relaxed Ba₂SmInSe₅: space group Cmc2_1, 18 atoms in the primitive cell, 30.83 Å³ per atom, 5.59 g/cm³", "Neighbours: Ba1 and Ba2 have 8 Se at 3.28 to 3.92 Å [more Se from 4.64 Å]. Sm has 6 Se at 2.81 to 3.13 Å [SmSe₆ octahedron, uneven bonds, angles 85 to 97°]. In has 4 Se (1 at 2.53, 2 at 2.63 and 1 at 2.70 Å) [InSe₄, with angles of 96, 103, 110 and 120°]. Se1 has 2 In at 2.63 Å (110° apart), 1 Sm at 3.13 Å and 2 Ba at 3.63 and 3.92 Å. Se2 has 2 Sm at 2.89 Å (97° apart) and 3 Ba (2 at 3.34 and 1 at 3.35 Å). Se3 has 1 In at 2.70 Å, 2 Sm at 3.00 Å and 3 Ba (2 at 3.56 and 1 at 3.58 Å). Se4 has 1 Sm at 2.81 Å and 4 Ba (2 at 3.28 and 2 at 3.31 Å). Se5 has 1 In at 2.53 Å and 4 Ba (2 at 3.30 and 2 at 3.37 Å). The shortest Sm–In distance is 3.87 Å.", "Formation energy: −1.929 eV per atom, from bcc Ba (space group Im-3m), rhombohedral Sm (space group R-3m), tetragonal In (space group I4/mmm) and trigonal Se (space group P3_121).", "Magnetism: no moments survive from a start with parallel spins. Sm's 4f moment is left out, since its 4f electrons are held in the core.", "Band gap (r²SCAN): 1.57 eV, direct, at Γ."]}, "run_times": {"this_calculation": ["The learned potential PET-OMat, first guess at the structure, which DFT may not use (18 atoms): 9 s on 4 vCPUs (AMD EPYC).", "Our DFT code, r²SCAN single point, 2 runs (18 atoms): 36 s (20 k-points, spin-polarised) and 46 s (80 k-points) on 4 vCPUs (AMD EPYC).", "Our DFT code, r²SCAN relaxation (18 atoms, 20 k-points, 7 steps): 15 s on 16 vCPUs (AMD EPYC).", "Our DFT code, r²SCAN single point with band energies (18 atoms, 20 k-points, bands at 54 k-points): 94 s on 16 vCPUs (Intel Xeon).", "Our DFT code, r²SCAN single point with band energies (18 atoms, 20 k-points, bands at 5 k-points): 20 s on 4 vCPUs (AMD EPYC).", "Together these used 36 vCPU-minutes."]}}